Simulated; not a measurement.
{"step": "SiHCl3* → SiCl3* + H*", "covered_by": "CH2CHCH2*, 7 in the cell, or 6.3 a nm²", "face": "CoSi₂(111)", "about": "Part of a network of reactions for the thermal atomic layer deposition of CoSi2 on itself. The slab was cut from the crystal at rev-vdW-DF2's lattice (a = 5.349 Å), and is 10.7 Å thick, with its lowest 50% of atoms held and Si outermost. In rev-vdW-DF2 it had the lowest surface energy of 18 endings of 9 low-index faces that aren't polar, each in its smallest cell, at chemical potentials midway between those of the film's equilibria with its two neighbouring solids. In rev-vdW-DF2's tests of this slab with Cl, CO and an adatom, a finer k-mesh than the energies' moved an energy of adsorption by up to 0.02 eV (1.6%), a wider cell (where the site was the same) by 0.01 eV (1.2%), and more held layers by 0.09 eV (7.5%), where the percentages are of those energies' mean size.", "method": "Plane-wave PAW DFT in our DFT code. rev-vdW-DF2 made the structures and vibrations, from starts that learned potentials proposed, and r²SCAN+rVV10, optB88-vdW and RPBE are single points on those structures. optB88-vdW is close kin to rev-vdW-DF2, so their agreement shows little. RPBE has no dispersion, so it binds large fragments too weakly, to the slab and to each other. A star marks what is adsorbed. Energies are electronic, with no zero-point energy unless they say so. PET-MAD ran with D3 dispersion. The slab is Co36Si72, with its lowest 54 atoms held, in a cell of 1.12 nm² by 30 Å, with a dipole correction. Its k-mesh is 2×2 shifted for structures and 3×3 shifted for energies, which are extrapolated from a Gaussian smearing of 0.2 eV. Each energy had a search for lower electronic states. rev-vdW-DF2's also tested for a magnet, and the other methods have spin only where it found one. In a bond or a structure the slab's atoms are marked (s) and the layer's (l), and z is from the slab's highest atom under the layer alone. Atoms count as bonded within 1.22 times the sum of their covalent radii plus 0.1 Å, and hollows of different stacking aren't told apart. Wavenumbers are with the slab held still, so by the reduced mass the stretch of a bond to one of its atoms is too low, by up to about half where that atom is much the lighter. The layer is held still too, so the stretch of a heavy atom's bond to one of its light atoms can be several times too low. The layer's copies are spectators, and whatever the equation names is added to them. Every structure has that same count, which stay whole on the slab but are arranged anew, and its energy is taken against the layer alone, as its own search arranged it, which needn't be the lowest way. What is added can squeeze the spectators into the rest of a small cell, which can cost more than on a wide face at this coverage. Only a metal atom that is added, bare or in a complex, may bond to spectators, and not if one of its ligands is their like. Any other bond to one counts as another species, and so as another step. Whether such a layer would form, or last at a process's temperature, isn't tested here. Each reactant and product is at its lowest found, in a cell of its own with the whole layer. But SiHCl3* was sought by landing the free molecule, so a lower form may lie behind a barrier. A path may pass through such a form, and the values still count from the given one.", "the_layer_alone_in_rev-vdW-DF2": {"copies_by_their_bonds": {"C to 1 Si": 5, "C to 1 Co; C to 1 Si (×2)": 2}, "it_rebuilds_the_face": "It moves atoms of the slab by up to about 0.9 Å."}, "search": "The learned potential PET-MAD began 18 scans and 40 guesses with the bonds half made, tried tops in 112 further arrangements of the spectators, and refined the lowest. DFT tried 2 of its lowest paths, and a lower one may exist. Moves between sites, of the spectators too, are taken to be faster than the step.", "known_errors": ["Against 15 barriers of small molecules on Ru, Rh, Ir and NiAl, derived from measurements (three are those of functionals that match molecular beams, one of them RPBE), the mean absolute error was 0.41 eV (46% of the mean size) in rev-vdW-DF2, 0.50 (55%) in r²SCAN+rVV10, 0.35 (39%) in optB88-vdW and 0.16 (18%) in RPBE. On average rev-vdW-DF2 put the 7 from the gas 0.56 eV (77%) too low, the 5 splittings on the surface 0.29 eV (31%) too low and the 3 recombinations 0.28 eV (22%) too high. In rev-vdW-DF2, 29 differences between them of over 0.2 eV (0.87 on average) were 58% off, and 86% had the right sign. So rev-vdW-DF2 missed our pass mark (0.2 eV and 25%, with differences under 50% off and 85% right in sign). RPBE met it. Trends between faces are barely tested. No measured case had a halogen, a precursor or a large ligand, or was on Mo or a silicide.", "That check is of clean faces. Among spectators only two values were checked, water's binding among O on Ru and CO's barrier to burning among O on Rh (with 0.44 of a layer, against the measured 0.5), and the mean absolute error was 0.18 eV (20% of the mean size) in rev-vdW-DF2, 0.33 (37%) in r²SCAN+rVV10, 0.18 (21%) in optB88-vdW and 0.27 (30%) in RPBE. These are too few for a pass.", "A lower arrangement may exist. A fragment that is no step's reactant has seldom had such a start.", "Of 161 random states and tops on covered faces, a search twice as long from another seed found one lower by over 0.1 eV for 29 (18%), by 1.12 eV at most, and only a higher one for 25. It found one for 1 of the 2 that had none.", "In 14 random cases with no spin in the narrower cells, VASP's r²SCAN+rVV10 gave the saddles' heights over their two ends within 0.008 eV of this program's on average (1.0% of their mean size), and 0.04 eV at worst."], "outcome": "The top is a saddle that was converged on DFT's forces, with a negative curvature along its mode. DFT relaxations from its two sides gave the structures before and after it. Those could stop at 0.05 eV/Å, so either may be a shelf and no true minimum.", "top_above_the_reactants_eV": {"covered": {"rev-vdW-DF2": 2.17, "r²SCAN+rVV10": 2.32, "optB88-vdW": 2.06, "RPBE": 2.89, "range": "0.83 eV, 35% of their mean size (0.26 eV without RPBE)"}, "clean": {"rev-vdW-DF2": 0.6, "r²SCAN+rVV10": 0.54, "optB88-vdW": 0.7, "RPBE": 0.72}}, "top_above_the_free_molecule_eV": {"covered": {"rev-vdW-DF2": 1.74, "r²SCAN+rVV10": 1.89, "optB88-vdW": 1.47, "RPBE": 3.09, "range": "1.62 eV, 79% of their mean size (0.42 eV without RPBE)", "signs": "agree"}, "clean": {"rev-vdW-DF2": 0.21, "r²SCAN+rVV10": 0.14, "optB88-vdW": 0.2, "RPBE": 0.95}}, "rates": {"about": "By transition-state theory, at kT/h over the highest in free energy of the top and the two sides, with no tunnelling, diffusion or count of equivalent paths. Where two fragments meet, a constant is per site, and is to be multiplied by both coverages. The adsorbate's atoms vibrate harmonically on a rigid slab, with imaginary modes and those under 50 cm⁻¹ raised to that, which understates the entropy of what is loosely bound. They leave out the layer's own vibrations and the entropy of its arrangements. The products apart have no energy here, so no rise to them is counted.", "°C": [200, 300, 400], "forward": {"rev-vdW-DF2_zero_point_change_to_the_top_eV": -0.13, "rev-vdW-DF2_prefactor_over_the_top_at_300_°C_per_s": "9.9e+11", "log10_rate_constant_per_s": {"rev-vdW-DF2": [-9.8, -5.9, -3.2], "r²SCAN+rVV10": [-11.4, -7.3, -4.4], "optB88-vdW": [-8.6, -5.0, -2.4], "RPBE": [-17.5, -12.3, -8.6], "range": [8.9, 7.3, 6.2], "range_without_RPBE": [2.8, 2.3, 2.0]}}, "from_the_gas": {"about": "Of an ideal gas that is trapped at every collision, and then either leaves or takes this step, on 15 sites a nm². It assumes a free way to where the path begins, which may be a ready hole in the layer, so the real chance may be orders of magnitude lower.", "collisions_per_site_and_s_at_10_Pa": [6900.0, 6300.0, 5800.0], "log10_chance_per_collision_if_the_way_in_is_free": {"rev-vdW-DF2": [-21.7, -18.5, -16.1], "r²SCAN+rVV10": [-23.3, -19.8, -17.2], "optB88-vdW": [-18.9, -16.1, -14.1], "RPBE": [-36.1, -30.3, -26.2], "range": [17.2, 14.2, 12.1], "range_without_RPBE": [4.4, 3.7, 3.1]}}}, "in_rev-vdW-DF2": {"apart": {"SiHCl3*": "it lies clear of the slab", "H*": "H to 1 Co"}, "along_the_path": {"before": {"eV_against_the_top_on_the_structures_mesh": -1.52, "parting_Si2–H3_Å": 1.48, "bonded": "it lies clear of the slab"}, "top": {"eV_against_the_top_on_the_structures_mesh": 0.0, "parting_Si2–H3_Å": 2.12, "bonded": "H to 1 Si"}, "after": {"eV_against_the_top_on_the_structures_mesh": -0.49, "parting_Si2–H3_Å": 4.19, "bonded": "H to 1 Si"}}, "at_the_top": {"bonds_to_the_slab_Å": {"H3–Si(s)": [1.87]}, "own_bonds_Å": {"Cl1–Si2": 2.1, "Si2–Cl4": 2.1, "Si2–Cl5": 2.08}, "bader_charge_e": -0.42, "bader_charges_e": {"Cl1": -0.71, "Si2": 1.96, "H3": -0.23, "Cl4": -0.72, "Cl5": -0.72}, "work_function_eV": {"the_layer_alone": 4.17, "with_it": 5.12}, "wavenumbers_cm-1": "1029i 56 67 75 84 98 103 172 184 239 428 480 503 808 820", "to_the_nearest_spectators_Å": ["Cl1–H(l) 2.60", "Cl1–H(l) 2.67", "Si2–H(l) 2.75"], "structure_Å": "Cl1 0.00 0.00 5.42; Si2 0.43 1.44 3.95; H3 0.06 1.23 1.87; Cl4 2.39 1.92 4.52; Cl5 -0.72 3.05 4.57; Si(s) -0.23 1.20 0.03; H(l) 0.13 -2.39 4.39; H(l) -2.52 0.33 4.60; H(l) 2.39 1.03 2.06"}}, "notes": ["In RPBE the reactant lies above the free molecule at this structure, so barriers and rates from that state mean little there."], "doubts": ["Some of these results are doubtful; see the notes after them."], "notes_on_the_results": {"doubts": ["SiHCl3*, with the layer, moves an atom of the slab by about 0.92 Å, so it doesn't simply lie on the face as that was cut.", "H*, with the layer, moves an atom of the slab by about 0.91 Å, so it doesn't simply lie on the face as that was cut.", "The top, with the layer, moves an atom of the slab by about 0.95 Å, so it doesn't simply lie on the face as that was cut.", "Past the top one product has yet to bond to the surface. DFT didn't follow the rest of the way, so the barrier may be too low."]}, "run_times": ["a search for a fragment's layers with the learned potential PET-MAD (196 atoms): 9,457 s on 16 vCPUs (AMD EPYC).", "anneals by molecular dynamics, and relaxations with a learned potential, and not DFT (164 atoms): 122 s on one shared H100.", "relaxations with a learned potential, and not DFT (164 atoms): 2 s on one shared H100.", "rev-vdW-DF2 relaxation of a slab in our DFT code, 5 runs (164 atoms): 130 to 236 s each on 16 vCPUs (AMD EPYC).", "rev-vdW-DF2 single point on a slab in our DFT code, with a search for lower electronic states, 3 runs (164 to 169 atoms): 62 to 554 s each on 16 vCPUs (AMD EPYC).", "a search for a fragment's poses with the learned potential PET-MAD (113 atoms): 475 s on 16 vCPUs (AMD EPYC).", "a search for a step's saddles with the learned potential PET-MAD, 2 runs (113 to 169 atoms): 3,101 to 3,967 s each on 16 vCPUs (AMD EPYC, Intel Xeon).", "a search for a fragment's poses among spectators with the learned potential PET-MAD (169 atoms): 1,950 s on 16 vCPUs (AMD EPYC).", "rev-vdW-DF2 search for a saddle and its ends in our DFT code, with the learned potential PET-MAD choosing the steps (169 atoms): 4,195 s on 16 vCPUs (Intel Xeon).", "r²SCAN+rVV10 single point on a slab in our DFT code, with a search for lower electronic states, 2 runs (164 to 169 atoms): 289 to 777 s each on 16 vCPUs (AMD EPYC, Intel Xeon).", "optB88-vdW single point on a slab in our DFT code, with a search for lower electronic states, 2 runs (164 to 169 atoms): 96 to 110 s each on 16 vCPUs (AMD EPYC, Intel Xeon).", "RPBE single point on a slab in our DFT code, with a search for lower electronic states, 2 runs (164 to 169 atoms): 72 to 118 s each on 16 vCPUs (AMD EPYC, Intel Xeon).", "rev-vdW-DF2 force constants of an adsorbate by finite differences in our DFT code (169 atoms): 805 s on 16 vCPUs (Intel Xeon)."]}